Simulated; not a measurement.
{"formula": "Zr3N4", "space_group": "I-43d", "property": "point defect", "of": {"defect": "Si on N's site"}, "method": {"name": "HSE06 supercell at one k-point, with the atoms held where r²SCAN left them after a search in PBEsol, and corrected for its size", "program": "VASP 6.6.1, with our DFT code for the band gap and the permittivities, and pydefect 0.10.1 for the correction", "known_error": "Only two deep acceptors' levels were checked, which were 0.06 and 0.13 eV deeper than measured."}, "notes": ["The remaining notes are on the crystal's structure and ground state.", "The measured crystal that matches it was made under high pressure, and may be only metastable at normal pressure.", "A real form can lie above another if it is made at high pressure or temperature. DFT can also misrank two forms, as r²SCAN puts rutile above anatase, and hcp Co above bcc."], "caution": "Some of these results are doubtful; see the notes after them.", "structure": {"cell": {"a": 6.776}, "sites": [["Zr", "12a", 0.375, 0, 0.25], ["N", "16c", 0.0647, 0.0647, 0.0647]], "relaxed_in": "r²SCAN", "starting_structure": "a measured one from the Crystallography Open Database"}, "values": {"host_band_gap_eV": 1.56, "stable_charges": [3, 1, -1], "further_charges_may_be_stable": true, "transition_levels": [{"charges": "+3/+1", "above_valence_band_eV": 1.08, "below_conduction_band_eV": 0.48}, {"charges": "+1/-1", "above_valence_band_eV": 1.37, "below_conduction_band_eV": 0.19}]}, "ground_state": {"method": "r²SCAN", "program": "our DFT code", "energy_above_hull_meV_per_atom": 61, "magnetic_order": "none"}, "notes_on_the_results": {"notes": ["Charges from +3 to −1 were calculated, in a supercell of 56 atoms whose images lie 9.6 Å apart. There, at one mean-value k-point, away from Γ, VASP relaxed 14 defect structures with PBEsol, and then, with r²SCAN, the best at each charge that the defect held. A relaxation stops, often at its first step in the second functional, once it is predicted to gain under 4 meV more in the first or 8 meV in the second, and that gain is counted. One that runs out of steps may have up to 50 meV left. The size correction (after Kumagai and Oba) uses a static permittivity of 44.", "VASP then ran HSE06 on five of the defect's structures and on the perfect cell, with the atoms held. Those are the states that were stable in r²SCAN or might become so, and the hybrid hasn't tested any other charge. The valence-band top is the perfect cell's highest level, moved by r²SCAN's step from its k-point to the true top, and the gap of 1.6 eV is HSE06's by our DFT code.", "As the Fermi level rises through the gap, the defect's charge goes from +3 to +1, then −1. (+3/+1) lies 1.08 eV above the valence-band top and 0.48 eV below the conduction-band bottom. It takes more than one electron at once (negative U), and there the charge +2 lies 0.39 eV higher. (+1/−1) lies 1.37 eV above the valence-band top and 0.19 eV below the conduction-band bottom. It takes more than one electron at once (negative U), and there the charge 0 lies 0.19 eV higher by a hydrogen-like estimate.", "Counting from the valence-band top, the study from r²SCAN's energies, in the same gap, has (+3/+1) at 1.05 eV; (+1/−1) at 1.35 eV.", "At a charge of −1, it has 6 Zr at 2.46 to 2.51 Å and 4 N at 2.60 to 2.89 Å, where N had 6 Zr at 2.22 to 2.49 Å and 4 N at 2.66 to 2.93 Å. At a charge of +1, it has 3 N at 1.85 to 2.81 Å and 3 Zr at 2.47 to 2.63 Å, where N had 6 Zr at 2.22 to 2.49 Å and 3 N at 2.66 Å (of which 3 Zr are now 2.43 to 2.62 Å away), and lies 0.4 Å off the site. At a charge of +3, it has 2 N at 1.82 Å and 3 Zr at 2.52 to 2.59 Å, where N had 6 Zr at 2.22 to 2.49 Å and 3 N at 2.66 Å (of which 3 Zr are now 2.48 to 2.65 Å away and 1 N is now 2.88 Å away), and lies 0.4 Å off the site, and 2 N atoms have moved 0.6 to 0.7 Å towards the defect's site.", "No charge more positive than +3 was calculated, though it may reach one, so a level may be missing. Only the nearest neighbours are listed, so longer bonds may be left out.", "The remaining notes are on the crystal's structure and ground state.", "The crystal lies 61 meV per atom above another structure of this formula, one from the Materials Project in space group Pnma.", "At its size, the gap in r²SCAN is typically 20 to 40% too narrow, by our tests, and can be under half the real one."]}, "run_times": {"this_property": ["Our DFT code, r²SCAN single point (14 atoms, 4×4×4 k-mesh): 8 s on 4 vCPUs (AMD EPYC).", "Our DFT code, HSE06 single point with band energies (14 atoms, 5×5×5 k-mesh, bands at 1 k-point): 42 s on 16 vCPUs (AMD EPYC).", "Our DFT code, r²SCAN single point with band energies (14 atoms, 5×5×5 k-mesh, bands at 4 k-points): 7 s on 4 vCPUs (AMD EPYC).", "Our DFT code, r²SCAN DFPT Γ-point phonons, permittivity and Born charges with their ground state (14 atoms, 6×6×6 k-mesh, further k-points of its own for the field's response): 42 s on 16 vCPUs (AMD EPYC).", "pydefect, finite-size charge corrections, 19 runs: 2 to 3 s each on 4 vCPUs, summing to 45 s.", "Its runs, timed or not, include those on the perfect crystal, and the semilocal search for the defect's structures."]}}